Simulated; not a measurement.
{"reaction": "[Sb(OH)₆]⁻ + HF ⇌ [SbF(OH)₅]⁻ + H₂O", "what": "Exchange of hydroxide, oxide or water for HF, to give Sb(V) with 1 × fluoride, at a net charge of −1", "ligand": {"name": "fluoride", "as_a_neutral_molecule": "HF", "SMILES_without_its_movable_protons,_and_with_its_donors_numbered": "[F-:1]"}, "about": "An equilibrium in water at 25 °C and infinite dilution, of the sort that decides what wet etches, cleans and polishes dissolve and keep in solution. A complex here has one central atom, and is given in its lowest form found, with whatever number of bound waters that has. Ions and ligands are crossed to fill series, so many of these species would really precipitate, polymerise or react further, or form too slowly to be seen, and none of that is considered.", "series": ["Exchange of hydroxide, oxide or water for HF, to give M(V) with 1 × fluoride, at a net charge of −1", "Exchange of hydroxide, oxide or water for L, with a charge of 0, to give Sb(V) with 1 × L, at a net charge of −1", "Exchange of hydroxide, oxide or water for HF, to give Sb(V) with n × fluoride, at a net charge of −1", "Exchange of hydroxide, oxide or water for HF, to give Sb(V) with 1 × fluoride, at a net charge of q"], "method": {"solvent": "There are two models of the water, both inside a continuum. The fuller one gives each solute 12 explicit outer waters, beyond any that are bound to its centre. The other has no outer waters. The continuum has no hydrogen bonds, and hydrates small or highly charged ions too weakly, so without outer waters a reaction that neutralises charge is often too favourable by many powers of ten.", "structures": "The learned potential OrbMol-v2, with a cheap continuum and corrections from DFT, searched the number of bound waters, the donors, the protons' places, the shape and the conformation. The lowest forms were then relaxed in B3LYP-D4 by PySCF, in C-PCM water with SMD's radii, with def2-SVP on H to F, def2-TZVP on heavier atoms (less the main groups' f functions), and diffuse functions on N, chalcogens and halogens. They were ranked by their free energy in ωB97M-V, the main method, less 8 kJ/mol for each bound water, which is our estimate of its gain from outer waters. The lowest was given outer waters, as were any close second and any likely form with one or two more bound waters, which may last only among outer ones. The lowest of those was then taken, by that method and the potential's vibrations, or by DFT's own where those were in doubt. It's used in every method. The model with no outer waters uses the form from which that cluster was begun, which needn't be its own lowest. Except under its clusters, a species is described below as it is with no outer waters.", "outer_waters": "The learned potential searched about 250 arrangements of the outer waters on that form, and B3LYP-D4 relaxed the whole of the likeliest cluster in which the solute keeps its protons and ligands. Its vibrations are from one-sided differences of DFT's forces, less the potential's estimate of their anharmonic error. A solute X has the chemical potential of X(H₂O)₁₂, less that of (H₂O)₁₂ at a twelfth of the liquid's concentration. One minimum so stands for the liquid's many arrangements. Bound waters may come off as it relaxes, which leaves more than 12 outer ones, and those further ones are subtracted at water's own chemical potential. The solute's conformation isn't searched again among the waters, so it may keep an inner hydrogen bond that they would really open. A free ligand, or an ion with only water's ligands, usually has the mean of two or three independent searches. Any CCSD(T) value with outer waters is ωB97M-V's, plus what CCSD(T) changes in the reaction without them, in which each proton is for this counted as H₃O⁺ less H₂O. There is none if a species has another form among the waters.", "free_energies": "All methods share the terms for nuclear motion: a rigid rotor with B3LYP-D4's unscaled harmonic vibrations, from differences of its forces, with Grimme's free-rotor entropy for modes under about 100 cm⁻¹. Small imaginary wavenumbers, which waters' nearly free turns often give, count as real. The terms include the spin's multiplicity and the symmetry number, which for a complex and its clusters is that of its donors on the nearest ideal polyhedron, halved if it's chiral and its ligand isn't. A linear complex has the whole molecule's, if that is larger. Other forms, conformers and orbital degeneracy aren't counted. Solutes are at 1 mol/L, and water is the pure liquid.", "energies": "Final energies are single points by PySCF, in the def2-TZVPD basis with density fitting, in SMD's continuum of water at 25 °C, with SMD18's radii for Br and I and at least 2 Å for each metal. Elements past Kr have def2's scalar-relativistic core potentials, and there is no other relativity, no spin–orbit coupling and no counterpoise correction. The second continuum is C-PCM, with 1.2 times the van der Waals radii (1.32 Å for H, and at least 2.4 Å for metals) and no surface tensions. The values in a vacuum are on the same structures. There most ions with two or more negative charges don't bind their last electrons, which only the basis holds in. CCSD(T) is a composite estimate of its basis limit in a vacuum, with ωB97M-V's solvation energy added: Hartree–Fock in quadruple zeta, MP2's correlation extrapolated from triple and quadruple zeta (both by PySCF), and Psi4's DLPNO-CCSD(T) less its local MP2 in triple zeta, with its normal cut-offs, but for a tight one on pairs and looser ones on triples. The bases are jun-cc-pV(n+d)Z for H, B to F and Al to Cl, cc-pwCVnZ for the d block, and aug-cc-pwCVnZ less its highest diffuse shell for the heavier p block, with core potentials from Cu on. The d block's outer cores and the heavier p block's d shells are correlated, and other cores are frozen. On 14 small reactions of ours, the local approximation was 0.014 eV (0.6% of their mean size) from canonical CCSD(T) on average, and at most 0.04 eV (3%), and bound every complex a little too weakly.", "water": "With outer waters, a water molecule's chemical potential is the step from (H₂O)₁₂ to (H₂O)₁₃, by the means of about 16 searches of each. Without them, it's that of one molecule in the continuum, at 55.34 mol/L.", "properties": "Charges, spins and Wiberg's bond orders are of ωB97M-V's orbitals in SMD, in intrinsic atomic orbitals that are built on the free atoms' Hartree–Fock orbitals. The frontier levels are that calculation's too, where the lowest empty one is often a diffuse state, and the dipole is about the centre of mass.", "tests": "Of 464 species that were searched again with twice the starts, 13 came out over 14 kJ/mol lower with outer waters, which is 2.5 powers of ten in a constant, and 13 as much higher. The largest fall was 25 kJ/mol. Of 925 searches of outer waters on ions that had several, 1 ended over 25 kJ/mol above their middle one, or the lower of two. Such a stray is left out, but wouldn't be noticed in a complex with a ligand, which nearly always has only one. In 189 reactions with no outer waters, ωB97M-V/def2-QZVPPD was 2.9 kJ/mol from the main method on average (4.2% of their free energies' mean size). In 189 reactions with no outer waters, ωB97M-V by Psi4 was 0.9 kJ/mol from the main method on average (1.3% of their free energies' mean size).", "runs": "The runs below include those on rival forms, whose warnings needn't apply to the forms that are used."}, "results": [{"model": "with 12 outer waters", "equation": "[Sb(OH)₆]⁻ + HF ⇌ [SbF(OH)₅]⁻ + H₂O", "known_error": "We found too few measured constants of this sort to check it. As a rough guide, this is the check of our binding constants. Against 553 binding constants that were measured, or follow from measured constants, ωB97M-V's values with 12 outer waters were 2.5 powers of ten off on average (50% of their mean size), with a mean error of +1.8.", "scatter": "Independent searches of one solute's outer waters scatter by about 6 kJ/mol, which here is a standard deviation of about 1.3 in the value.", "log₁₀ K of exchange": {"ωB97M-V": 4.1, "PBE0-D3(BJ)": 3.4, "r²SCAN-D4": 2.5, "CCSD(T)": 3.7}, "agreement": "The 4 methods agree in sign, and span 1.6, or 39% of ωB97M-V's value. They share the structures and the model of the water, whose errors aren't in that spread."}, {"model": "with no outer waters", "equation": "[Sb(OH)₆]⁻ + HF ⇌ [SbF(OH)₅]⁻ + H₂O", "known_error": "We found too few measured constants of this sort to check it. As a rough guide, this is the check of our binding constants. Against 553 binding constants that were measured, or follow from measured constants, ωB97M-V's values with no outer waters were 9.3 powers of ten off on average (185% of their mean size), with a mean error of +9.3.", "log₁₀ K of exchange": {"ωB97M-V": 8.5, "PBE0-D3(BJ)": 8.3, "r²SCAN-D4": 8.8, "LC-ωPBE-D3(BJ)": 8.7, "CCSD(T)": 8.2}, "agreement": "The 5 methods agree in sign, and span 0.6, or 7% of ωB97M-V's value. They share the structures and the model of the water, whose errors aren't in that spread.", "in_another_continuum": {"ωB97M-V in C-PCM": 8.6}}], "free_energy's_parts_kJ_per_mol": {"ωB97M-V energy in a vacuum": -46.6, "ωB97M-V SMD solvation": -8.4, "B3LYP-D4 nuclear motion, with spin and symmetry": 6.4, "total with no outer waters": -48.6, "ωB97M-V change to the model with outer waters": 25.5, "total with 12 outer waters": -23.2}, "species": [{"species": "[Sb(OH)₆]⁻", "spin": "singlet", "coordination_number": 6, "shape": "octahedral", "bonds_to_the_centre": [{"donor": "OH", "B3LYP-D4_lengths_Å": [2.013, 2.02, 2.02, 2.02, 2.021, 2.027], "ωB97M-V_bond_orders": [0.57, 0.56, 0.56, 0.56, 0.56, 0.56]}], "ωB97M-V_charges_e": {"Sb": 2.39, "OH, on average": -0.56}, "most_positive_proton": {"on": "O", "ωB97M-V_charge_e": 0.393, "B3LYP-D4_bond_length_Å": 0.97}, "ωB97M-V_levels_eV": {"highest filled": -10.612, "lowest empty": 0.404}, "ωB97M-V_dipole_D": 3.66, "ωB97M-V_SMD_solvation_energy_kJ_per_mol": -309.4, "CCSD_T1_diagnostic": 0.0146, "B3LYP-D4_zero_point_energy_kJ_per_mol": 206.2, "B3LYP-D4_symmetric_stretch_of_the_bonds_to_the_centre_cm⁻¹": 555, "symmetry_number": 24, "searched": {"relaxations by the learned potential": 264, "constitutions ranked by DFT": 6, "forms that DFT began to relax": 5}, "its_clusters_with_outer_waters": [{"hydrogen_bonds_given_to_the_outer_waters": 6, "hydrogen_bonds_taken_from_them": 9, "ωB97M-V_charge_on_them_e": -0.35, "B3LYP-D4_bonds_to_the_centre_Å": {"OH": [2.006, 2.013, 2.022, 2.024, 2.035, 2.04]}, "ωB97M-V_chemical_potential_less_that_with_no_outer_waters_kJ_per_mol": 4.0}, {"hydrogen_bonds_given_to_the_outer_waters": 6, "hydrogen_bonds_taken_from_them": 9, "ωB97M-V_charge_on_them_e": -0.33, "B3LYP-D4_bonds_to_the_centre_Å": {"OH": [2.011, 2.015, 2.018, 2.019, 2.023, 2.037]}, "ωB97M-V_chemical_potential_less_that_with_no_outer_waters_kJ_per_mol": 5.3}, {"hydrogen_bonds_given_to_the_outer_waters": 6, "hydrogen_bonds_taken_from_them": 8, "ωB97M-V_charge_on_them_e": -0.3, "B3LYP-D4_bonds_to_the_centre_Å": {"OH": [2.009, 2.017, 2.018, 2.019, 2.029, 2.043]}, "ωB97M-V_chemical_potential_less_that_with_no_outer_waters_kJ_per_mol": 5.3}]}, {"species": "HF", "spin": "singlet", "most_positive_proton": {"on": "F", "ωB97M-V_charge_e": 0.511, "B3LYP-D4_bond_length_Å": 0.936}, "ωB97M-V_most_negative_donor's_charge_e": -0.51, "ωB97M-V_levels_eV": {"highest filled": -14.327, "lowest empty": 2.126}, "ωB97M-V_dipole_D": 2.17, "ωB97M-V_SMD_solvation_energy_kJ_per_mol": -17.9, "CCSD_T1_diagnostic": 0.01, "B3LYP-D4_zero_point_energy_kJ_per_mol": 23.4, "symmetry_number": 1, "searched": {"relaxations by the learned potential": 88, "constitutions ranked by DFT": 1, "forms that DFT began to relax": 1}, "its_clusters_with_outer_waters": [{"hydrogen_bonds_given_to_the_outer_waters": 1, "hydrogen_bonds_taken_from_them": 2, "ωB97M-V_charge_on_them_e": 0.17, "ωB97M-V_chemical_potential_less_that_with_no_outer_waters_kJ_per_mol": -12.1}, {"hydrogen_bonds_given_to_the_outer_waters": 1, "hydrogen_bonds_taken_from_them": 1, "ωB97M-V_charge_on_them_e": 0.16, "ωB97M-V_chemical_potential_less_that_with_no_outer_waters_kJ_per_mol": -9.1}, {"hydrogen_bonds_given_to_the_outer_waters": 1, "hydrogen_bonds_taken_from_them": 2, "ωB97M-V_charge_on_them_e": 0.17, "ωB97M-V_chemical_potential_less_that_with_no_outer_waters_kJ_per_mol": -8.6}]}, {"species": "[SbF(OH)₅]⁻", "spin": "singlet", "coordination_number": 6, "shape": "octahedral", "opposite_each_other": ["F and OH", "OH and OH", "OH and OH"], "bonds_to_the_centre": [{"donor": "F", "B3LYP-D4_lengths_Å": [1.995], "ωB97M-V_bond_orders": [0.43]}, {"donor": "OH", "B3LYP-D4_lengths_Å": [2.005, 2.006, 2.007, 2.011, 2.012], "ωB97M-V_bond_orders": [0.59, 0.58, 0.58, 0.57, 0.58]}], "ωB97M-V_charges_e": {"Sb": 2.43, "F": -0.68, "OH, on average": -0.55}, "most_positive_proton": {"on": "O", "ωB97M-V_charge_e": 0.397, "B3LYP-D4_bond_length_Å": 0.971}, "ωB97M-V_levels_eV": {"highest filled": -10.879, "lowest empty": 0.353}, "ωB97M-V_dipole_D": 6.11, "ωB97M-V_SMD_solvation_energy_kJ_per_mol": -305.0, "CCSD_T1_diagnostic": 0.0147, "B3LYP-D4_zero_point_energy_kJ_per_mol": 177.5, "symmetry_number": 4, "searched": {"relaxations by the learned potential": 132, "constitutions ranked by DFT": 4, "forms that DFT began to relax": 7}, "B3LYP-D4_harmonic_wavenumbers_cm⁻¹": "140 153 163 165 178 213 226 227 237 244 266 267 268 272 474 500 538 557 561 564 902 913 919 922 936 3768 3771 3772 3773 3775", "B3LYP-D4_atoms_Å": "Sb 0.000 0.000 0.000; F -1.087 0.667 1.535; O 1.122 -0.613 -1.553; O -0.969 -1.758 0.128; O 0.928 1.776 -0.069; O 1.329 -0.560 1.396; O -1.509 0.665 -1.143; H -0.498 -2.338 0.749; H 2.104 -0.950 0.959; H 0.442 2.373 -0.661; H -1.293 0.506 -2.077; H 0.893 -1.532 -1.773", "its_clusters_with_outer_waters": [{"hydrogen_bonds_given_to_the_outer_waters": 4, "hydrogen_bonds_taken_from_them": 7, "ωB97M-V_charge_on_them_e": -0.25, "B3LYP-D4_bonds_to_the_centre_Å": {"F": [1.991], "OH": [1.988, 1.995, 2.01, 2.012, 2.037]}, "ωB97M-V_chemical_potential_less_that_with_no_outer_waters_kJ_per_mol": 11.4}], "the_first_cluster's_B3LYP-D4_atoms_Å": "Sb 0.000 0.000 0.000; F -0.909 0.503 1.698; O 0.871 -0.502 -1.771; O -1.052 -1.713 0.010; O 0.965 1.738 0.017; O 1.446 -0.803 1.115; O -1.583 0.849 -0.907; H -0.544 -2.439 0.436; H 2.332 -0.732 0.669; H 0.561 2.406 -0.591; H -1.551 0.687 -1.874; H 1.157 -1.431 -1.755; O -2.642 -2.185 -2.133; H -2.653 -3.123 -2.374; H -2.023 -2.111 -1.359; O 0.005 3.773 -1.613; H -0.906 3.813 -1.241; H -0.082 3.334 -2.495; O -1.236 -0.218 -3.557; H -0.392 -0.412 -3.090; H -1.832 -0.931 -3.236; O 0.735 -3.400 1.468; H 1.148 -2.501 1.410; H 1.283 -3.964 0.902; O 3.254 3.151 0.467; H 2.454 2.575 0.438; H 2.955 3.974 0.015; O -2.440 3.368 -0.396; H -2.199 2.419 -0.550; H -3.245 3.513 -0.915; O -0.040 2.409 -3.994; H 0.846 2.005 -3.841; H -0.653 1.653 -3.913; O 3.938 -0.741 0.008; H 4.138 0.067 -0.534; H 4.024 -1.483 -0.610; O 4.429 1.531 -1.424; H 3.733 1.472 -2.117; H 4.076 2.185 -0.771; O -4.156 -0.208 -0.668; H -3.275 0.227 -0.632; H -3.957 -1.015 -1.179; O 2.351 1.163 -3.276; H 2.707 0.646 -4.016; H 1.852 0.509 -2.717; O 2.185 5.293 -0.978; H 1.349 4.822 -1.219; H 1.901 6.057 -0.454"}], "run_times": ["a search by a learned potential (OrbMol-v2, with a cheap continuum), with single points by B3LYP-D4 in C-PCM water in PySCF, 3 runs (2 to 13 atoms): 18 to 80 s each on 8 vCPUs (AMD EPYC).", "relaxation of the likeliest forms by B3LYP-D4 in C-PCM water, in PySCF, 2 runs (12 to 13 atoms): 206 to 314 s each on 8 vCPUs (AMD EPYC).", "a search by a learned potential (OrbMol-v2, with a cheap continuum), with single points and forces by B3LYP-D4 in C-PCM water in PySCF, 2 runs (12 to 13 atoms): 68 to 99 s each on 8 vCPUs (AMD EPYC, Intel Xeon).", "relaxation of the likeliest forms by B3LYP-D4 in C-PCM water, in PySCF, 2 runs (2 to 3 atoms): 16 to 17 s each on 4 vCPUs (AMD EPYC).", "vibrations by B3LYP-D4 in C-PCM water, in PySCF, 3 runs (2 to 12 atoms): 5 to 388 s each on 4 vCPUs (AMD EPYC, Intel Xeon).", "def2-TZVPD single points in PySCF, in four functionals in SMD water, and in ωB97M-V also in C-PCM and a vacuum, 10 runs (2 to 13 atoms): 9 to 223 s each on 4 vCPUs (AMD EPYC).", "vibrations by B3LYP-D4 in C-PCM water, in PySCF (13 atoms): 135 s on 16 vCPUs (Intel Xeon).", "a search of outer waters by a learned potential (OrbMol-v2, with a cheap continuum), 7 runs (38 to 49 atoms): 374 to 867 s each on 32 vCPUs (AMD EPYC, Intel Xeon).", "relaxation with outer waters by B3LYP-D4 in C-PCM water, in PySCF, 7 runs (38 to 49 atoms): 313 to 925 s each on 16 vCPUs (AMD EPYC, Intel Xeon).", "vibrations with outer waters by B3LYP-D4 in C-PCM water, in PySCF, 11 runs (38 to 49 atoms): 856 to 2,134 s each on 32 vCPUs (AMD EPYC).", "def2-TZVPD single points in PySCF, in three functionals in SMD water, 4 runs (48 to 49 atoms): 741 to 919 s each on 16 vCPUs (AMD EPYC, Intel Xeon).", "def2-TZVPD single points in PySCF, in three functionals in SMD water, 3 runs (38 atoms): 551 to 857 s each on 8 vCPUs (AMD EPYC, Intel Xeon)."]}